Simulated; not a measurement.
{"formula": "Y2Co", "space_group": "C2/m", "property": "magnetic moments under pressure", "method": {"name": "r²SCAN, from cells of slightly less and more volume with the shape and atoms relaxed, at 0 K", "program": "dft", "known_error": "In our tests of r²SCAN on three strongly magnetic metals, the net moment's fall with pressure was within 12% of the measured one in two of them, but three times too small in YFe₂, and in 29 crystals whose d ln m/d ln V was 1 or more, another meta-GGA found no magnetic order in half, and typically differed by a factor of two in the rest."}, "notes": ["The remaining notes are on the crystal's structure and ground state.", "r²SCAN puts the magnetic metals Cr, Fe and Co too low in energy beside many of their compounds, so one that has been made can seem unstable, most of all where that element is among its competing phases.", "r²SCAN can give a metal moments that are too large, or that the real one lacks, and can choose the wrong order."], "caution": "The crystal's structure or ground state is in some doubt; see the notes after the results.", "structure": {"cell": {"a": 12.48, "b": 3.602, "c": 8.14, "beta": 124.93}, "sites": [["Y", "4i", 0.0846, 0, 0.3954], ["Y", "4i", 0.3326, 0, 0.9234], ["Co", "4i", 0.3782, 0, 0.3067]], "relaxed_in": "r²SCAN", "starting_structure": "a calculated one from the Alexandria database"}, "values": {"log_moment_slope_with_log_volume": 1.42, "hydrostatic_bulk_modulus_GPa": 48.2}, "ground_state": {"method": "r²SCAN", "program": "dft", "energy_above_hull_meV_per_atom": 26, "magnetic_order": "antiferromagnetic"}, "notes_on_the_results": {"notes": ["With 2% less and more volume (steps of 0.02 in ln V), and the shape and atoms relaxed, in the same magnetic order, the pressure changes by +0.99 and −0.93 GPa, which is a bulk modulus of 48.2 GPa. Each 1% of volume changes a by 0.43%, b by 0.26% and c by 0.43%, and the angles too.", "The integral of the spin density's size, which is 0.79 μB per atom, changes by −2.90% when squeezed and by +2.79% when stretched, so d ln m/d ln V is 1.42.", "The remaining notes are on the crystal's structure and ground state.", "Learned potentials relaxed some other structures of this formula and put them higher, and DFT didn't calculate them, so one may still be lower."]}, "run_times": {"this_property": ["r²SCAN relaxation in a fixed cell, 7 runs (12 atoms, 324 k-points, spin-polarised): from 63 s (2 steps) to 3.0 min (3 steps) on 16 vCPUs (AMD EPYC), summing to 14 min."]}}